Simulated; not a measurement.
{"formula": "Ga4Sb3As", "space_group": "P-43m", "property": "vacancy", "of": {"defect": "As vacancy", "ends_as": "Ga on As's site beside a vacancy of Ga", "charge": 0}, "method": {"name": "r²SCAN+rVV10 supercell, relaxed in a fixed cell", "program": "dft", "known_error": "In 25 pure metals the vacancy's energy was 0.3 eV from the measured one on average and up to 1.1 eV off, and five vacancies other than O's in compounds with a gap were 0.2 to 1.1 eV too low; no alloy or metallic compound was checked, and of magnetic compounds only two oxides, whose O vacancies were 0.3 and 0.9 eV too high."}, "notes": ["It is in a supercell of 64 atoms that repeats every 12.0 Å.", "In the compound the chemical potential of As is at most its element's, and wherever it is lower, the vacancy costs less by as much.", "This functional tends to spread holes that may really be localised, with a distortion and a deep level, and no starting structure was made to localise one.", "Only the neutral defect was calculated, though in a crystal with a gap a charged one may cost less.", "The values leave out spin–orbit coupling.", "The remaining notes are on the crystal's structure and ground state.", "With spin–orbit coupling a gap in r²SCAN+rVV10 is usually too narrow, so it needn't be nearer the real one than the gap without."], "caution": "The crystal's structure or ground state is in some doubt; see the notes after the results.", "values": {"formation_energy_with_its_atom_put_in_its_element_eV": 2.98, "the_same_with_no_atom_moved_eV": 3.7, "element_as": "grey As (space group R-3m)", "change_of_net_moment_muB": null}, "structure": {"cell": {"a": 5.993}, "sites": [["Ga", "4e", 0.241, 0.241, 0.241], ["Sb", "3c", 0, 0.5, 0.5], ["As", "1a", 0, 0, 0]], "relaxed_in": "r²SCAN+rVV10", "starting_structure": "an ordered model of a disordered alloy, made by putting other elements into a structure from the Materials Project or the Crystallography Open Database and relaxing it with the learned potential PET-OMat"}, "ground_state": {"method": "r²SCAN+rVV10", "program": "dft", "energy_above_hull_meV_per_atom": 24, "magnetic_order": "none"}, "notes_on_the_results": {"notes": ["Relaxing moves the nearest atoms: 4 Ga by between 2.19 Å inwards and 0.04 Å outwards. That counts only the distance from the site, and the whole move is up to 2.82 Å. One Ga atom moves into the empty site and leaves its own, so the defect is an antisite beside a vacancy of Ga. The distances that shorten by 0.4 Å or more, to under 3.6 Å, are 3 Ga–Ga from 4.09 to 2.46 Å.", "It has no moment in this cell, where both spins share an odd number of electrons equally, though a lone vacancy would have at least one unpaired. The crystal's gap in r²SCAN+rVV10 is 0.12 eV, and the vacancy leaves 3.0 holes in the valence band or near it. Its filled levels lie in the valence band or near it, so any electrons that it frees lie that low, which doesn't rule out a deep donor. Electrons or holes crowd the band of so small a cell, and an estimate of that, 0.36 eV, has been taken off the energy. Even so, the vacancy's energy can lie 0.5 eV from a lone one's.", "A learned potential (PET-OMat) gave DFT its first guess. It also pushed the atoms around this vacancy to look for other minima, and the lowest that it reached in that way led DFT to the form that counts. Such a search can miss a still lower one. Also relaxed: the same site from its first guess, 0.53 eV higher (its largest move is Ga's 0.41 Å and its shortest new contact is Ga–Ga at 3.41 Å); the same site from the undistorted crystal, 0.57 eV higher (its largest move is Ga's 0.26 Å).", "The remaining notes are on the crystal's structure and ground state.", "In r²SCAN+rVV10, a gap as narrow as this crystal's is often half the real one, or less."]}, "run_times": {"this_property": ["The learned potential PET-OMat, relaxations of a supercell with a vacancy (63 atoms, 1 defect position): 24 s on 16 vCPUs (Intel Xeon).", "r²SCAN+rVV10 relaxation in a fixed cell, 5 runs (2×2×2 k-mesh): from 33 s to 46 s (both of those: 63 atoms, 6 steps) on 16 vCPUs (AMD EPYC), summing to 3.3 min.", "r²SCAN+rVV10 single point, 8 runs (63 atoms): from 26 s (2×2×2 k-mesh) to 81 s (2×2×2 k-mesh, spin-polarised) on 16 vCPUs (AMD EPYC), summing to 7.3 min.", "r²SCAN+rVV10 single point (8 atoms, 4×4×4 k-mesh): 10 s on 4 vCPUs (AMD EPYC).", "Together these used 3.0 vCPU-hours.", "Its runs, timed or not, include those on the perfect crystal, but not any shared ones behind its element's energy."]}}